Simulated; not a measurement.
{"formula": "ZrSeS", "space_group": "P3m1", "property": "an insulator's quasiparticle gap, with spin–orbit coupling", "method": {"name": "G₀W₀ with spin–orbit coupling, starting from the crystal as relaxed in r²SCAN+rVV10", "program": "dft", "run_in": "G₀W₀ with spin–orbit coupling", "as_run": ["G₀W₀ from r²SCAN, by the DFT code, on the structure that r²SCAN+rVV10 relaxed in the DFT code, with the screening's full dependence on frequency and without phonons. Each band edge is then moved as spin–orbit coupling moves it in r²SCAN."], "by_quantity": ["band gap, least direct gap: G₀W₀ from r²SCAN, plus r²SCAN's shift by spin–orbit coupling"], "in_general": "One step of many-body perturbation theory corrects the band edges, usually r²SCAN's. With elements beyond Ni, each then moves as spin–orbit coupling moves it in r²SCAN. Excitons and phonons are left out. On 23 heavy-atom crystals it missed measured gaps by 0.2 eV on average and 0.9 at worst, mostly too wide. Beyond those, CsF's was 0.8 too narrow. Copper's filled d levels make gaps about 1 eV too narrow, probably partly because our basis is incomplete. The DFT code calculates the quasiparticle levels, and r²SCAN's with and without the coupling. Our own scripts extrapolate the first in plane waves and k-points, interpolate them onto the crystal's denser bands, and add the coupling's effect.", "caveats": ["No parameter was fitted to measurement, but r²SCAN is G₀W₀'s usual start here because it came nearest to measured gaps in tests, which may have included this crystal.", "Real crystals have S and Se mixed at random. This is an ordered model, with S on one side of each layer and Se on the other."]}, "notes": ["G₀W₀ from r²SCAN, by the DFT code, on the structure that r²SCAN+rVV10 relaxed in the DFT code, with the screening's full dependence on frequency and without phonons. Each band edge is then moved as spin–orbit coupling moves it in r²SCAN."], "values": {"band_gap_by_G₀W₀_plus_r²SCAN's_shift_by_spin–orbit_coupling_in_eV": 1.46, "least_direct_gap_by_G₀W₀_plus_r²SCAN's_shift_by_spin–orbit_coupling_in_eV": 2.14, "excess_of_the_least_direct_gap_over_the_band_gap_by_G₀W₀_plus_r²SCAN's_shift_by_spin–orbit_coupling_in_eV": 0.69}, "structure": {"cell": {"a": 3.731, "c": 6.029}, "sites": [["Zr", "1a", 0, 0, 0], ["Se", "1b", "1/3", "2/3", 0.2686], ["S", "1c", "2/3", "1/3", 0.7697]], "relaxed_in": "r²SCAN+rVV10", "starting_structure": "a calculated one from the Materials Project"}, "notes_on_the_results": {"notes": ["Band gap in G₀W₀, with spin–orbit coupling: 1.46 eV, indirect, from Γ to L. The least direct gap is 2.14 eV, at Γ. Without the coupling the band gap is 1.57 eV. The steps and the error that follow are of that gap.", "In r²SCAN without rVV10, G₀W₀'s two edge states lie 0.93 eV apart. With bare exact exchange in place of r²SCAN's exchange and correlation they would lie 7.1 eV apart, so screening takes back 5.5 eV. The quasiparticles' weights Z are 0.76 at the top and 0.75 at the bottom.", "Convergence: 240 k-points, with the screening and the empty bands cut off at 100 eV, give an unconverged 1.43 eV. Extrapolating the mesh, from 144 and 240 points, changes that by +0.03 eV. Extrapolating the basis, by runs with harder PAW files and cutoffs of up to 400 eV on a coarser mesh, and by a remainder that is fitted to higher cutoffs in small cells, changes it by +0.11 eV. The numerical error is about ±0.07 eV, mostly from the basis."], "on_the_method": {"caveats": ["The numerical error is about ±0.07 eV, mostly from the basis."], "uncertainty_of_the_calculation": {"band gap": "0.07 eV"}}}, "run_times": {"this_calculation": ["G₀W₀@r²SCAN quasiparticle energies with their ground state, 6 runs (3 atoms): from 6 s (9 k-points, 182 bands, 100 eV screening cutoff) to 41 s (9 k-points, 1,337 bands, 400 eV screening cutoff) on 4 vCPUs (Intel Xeon), summing to 2.2 min.", "r²SCAN+rVV10 single point with band energies (3 atoms, 375 k-points, bands at 48 k-points): 5 s on 4 vCPUs (Intel Xeon 6975P-C).", "r²SCAN single point, 2 runs (3 atoms): 6 s (144 k-points) and 7 s (600 k-points) on 4 vCPUs (AMD EPYC).", "r²SCAN single point with band energies, 3 runs (3 atoms, 375 k-points): from 5 s (bands at 26 k-points) to 8 s (bands at 207 k-points) on 4 vCPUs (AMD EPYC), summing to 18 s.", "r²SCAN+SOC single point with band energies (3 atoms, 243 k-points, with a search for the band edges over many further k-points): 19 s on 4 vCPUs (AMD EPYC).", "Together these used 13 vCPU-minutes."]}}